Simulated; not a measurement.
{"formula": "CuTiF6", "space_group": "I4/mmm", "property": "altermagnetism and spin splitting", "method": {"name": "r²SCAN+U (U = 3 eV on Cu and 1.4 eV on Ti)", "program": "dft", "known_error": "Its classing of a given order agreed with a second analysis for all 137 antiferromagnets in our tests, so it is as sure as the calculated order and structure."}, "notes": ["These values belong to the calculated collinear order, which may well not be the real one, and another order would have others.", "In the calculated order, spins are opposed in half of the Cu–Cu pairs at 5.45 Å and in half at 5.54 Å. The real crystal's pattern can be another.", "The remaining notes are on the crystal's structure and ground state.", "In our tests on five chlorides and bromides, the gap in r²SCAN with a U was up to 1.5 eV too narrow. We have tested no fluoride, whose gap may be several eV too narrow.", "r²SCAN+U can choose the wrong magnetic order, or give one to a crystal that really has none.", "With a U, an order of the d orbitals can distort a crystal far more than it really does."], "caution": "The crystal's structure or ground state is in some doubt; see the notes after the results.", "values": {"is_altermagnet": false, "largest_spin_moment_within_a_sphere_μB": 0.84}, "structure": {"cell": {"a": 5.545, "c": 7.572}, "sites": [["Cu", "2a", 0, 0, 0], ["Ti", "2b", 0, 0, 0.5], ["F", "4e", 0, 0, 0.2495], ["F", "8h", 0.263, 0.263, 0]], "relaxed_in": "r²SCAN+U (U = 3 eV on Cu and 1.4 eV on Ti)", "starting_structure": "a calculated one from the Alexandria database"}, "ground_state": {"method": "r²SCAN+U", "program": "dft", "energy_above_hull_meV_per_atom": 13, "magnetic_order": "antiferromagnetic"}, "notes_on_the_results": {"notes": ["It isn't an altermagnet, since a translation takes one spin's atoms to the other's, which makes the two spins' bands the same at every k-point. None of the orders that were searched is one.", "The remaining notes are on the crystal's structure and ground state.", "The crystal's relaxation began in space group Fm-3m with 8 atoms in the primitive cell, and didn't keep that symmetry.", "The crystal lies 13 meV per atom above another structure of this formula, one built by analogy in space group P-1."]}}